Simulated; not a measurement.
{"formula": "Pr2GeBrCl", "space_group": "P3m1", "property": "effective masses", "method": {"name": "r²SCAN+rVV10 without spin–orbit coupling or phonons, as the bare bands' conductivity masses, averaged over each edge's carriers at 300 K", "program": "Our DFT code and BoltzTraP2 26.3.1"}, "notes": ["A carrier's mass is the harmonic mean over directions.", "The distance to the next band is the least at one k-point, among the states within 0.1 eV of the edge.", "Real 4f levels, which are left out, can lie within the gap, and then take the place of a band edge.", "Spin–orbit coupling splits a degenerate valence top, and can make the holes' density-of-states mass lighter.", "The remaining notes are on the crystal's structure and ground state.", "Pr is calculated as trivalent, with its 4f electrons held in the core, so their moment and levels are left out. Its PAW file is pslibrary's, regenerated with an added f projector that was set by agreement with VASP."], "caution": "Some of these results are doubtful; see the notes after them.", "values": {"electron_mass_mₑ": 0.3, "electron_masses_by_direction_mₑ": {"in the ab plane": 0.22, "along c": 0.85}, "electron_density_of_states_mass_mₑ": 0.96, "effective_density_of_conduction_states_at_300_K_per_cm3": 2.4e+19, "conduction_bottom_at": "M", "distance_to_the_next_conduction_band_eV": 2.37, "hole_mass_mₑ": 1.1, "hole_masses_by_direction_mₑ": {"in the ab plane": 0.79, "along c": 11}, "hole_density_of_states_mass_mₑ": 2.4, "effective_density_of_valence_states_at_300_K_per_cm3": 9.5e+19, "valence_top_at": "Γ", "distance_to_the_next_valence_band_eV": 0.0}, "structure": {"cell": {"a": 4.306, "c": 9.493}, "sites": [["Pr", "1a", 0, 0, 0], ["Pr", "1b", "1/3", "2/3", 0.3556], ["Ge", "1c", "2/3", "1/3", 0.1796], ["Br", "1a", 0, 0, 0.545], ["Cl", "1b", "1/3", "2/3", 0.8393]], "relaxed_in": "r²SCAN+rVV10", "starting_structure": "a calculated one from the Open Quantum Materials Database"}, "ground_state": {"method": "r²SCAN+rVV10", "program": "our DFT code", "energy_above_hull_meV_per_atom": 7, "magnetic_order_without_4f_moments": "none"}, "notes_on_the_results": {"notes": ["Two bands meet at the valence top, to within 5 meV.", "The gap of these bands, 0.27 eV, is well under HSE06's, 0.45, so a light band's mass is probably too light.", "The remaining notes are on the crystal's structure and ground state.", "In r²SCAN+rVV10, a gap as narrow as this crystal's is often half the real one, or less."], "on_the_method": {"known_error": "These bands' gap is far from HSE06's, which our tests don't cover, and a light band's mass can then be off by a factor of two or more."}}, "run_times": {"this_property": ["Our DFT code, r²SCAN+rVV10 single point with band energies, 2 runs (5 atoms, 196 k-points): 7 s (bands at 1 k-point) and 14 s (bands at 54 k-points) on 4 vCPUs (Intel Xeon).", "Our DFT code, r²SCAN+rVV10 single point with band energies, 5 runs (5 atoms, 196 k-points): from 5 s (bands at 320 k-points) to 10 s (bands at 256 k-points) on 16 vCPUs, summing to 39 s.", "BoltzTraP2, band interpolation and Boltzmann transport (5 atoms, 3 bands, 748 irreducible k-points): 43 s on 4 vCPUs (AMD EPYC).", "Together these used 15 vCPU-minutes."]}}